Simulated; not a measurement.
{"what": "the F 1s, Si 2p and O 1s XPS lines at a defect", "defect": "a dangling bond on Si, backed by two Si and one O", "passivant": "F", "place": "0.4 Å into the Si from interface 1, the upper (001) face of Si under SiO₂", "stack": "HfO₂/nitrided SiO₂ on Si(001)", "series": ["XPS lines: F on the dangling bonds in a stack of HfO₂/nitrided SiO₂ on Si(001)"], "model": "The clean cell has 291 atoms and is 10.9 × 10.9 Å in the plane. It repeats 16 Å of Si, 6 Å of amorphous SiO₂, 11 Å of amorphous HfO₂ and 6 Å of amorphous SiO₂, with no vacuum. The cell is a periodic stack of 16 Å of Si(001), at its own r²SCAN lattice in the plane, and 11 Å of amorphous HfO₂, of about 9.5 g/cm³, with 6 Å of amorphous SiO₂ between them on each side. Each SiO₂ layer was melted with four N atoms (3.4×10¹⁴ cm⁻²) among its 14 Si, and all ended within about 2 Å of the HfO₂, bonded to both Si and Hf. The band edges are taken as the pure oxides'. The channel's two faces have 24 Si–O and 4 Si–H bonds, and 2 Si–Si between their own atoms. The film has just enough oxygen to close every shell. The learned potentials NEP89 and PET-MAD melted the film and cooled it over about 160 ps, with restraints that kept the faces' chosen bonds, the layers and a small dipole, and kept it from crystallising. It was chosen from several such quenches for a clean gap and a weak field in the channel, in r²SCAN. r²SCAN made and undid 72 defects in it, to let it settle, and relaxed its atoms and its period. A real interface has many local structures, and this is only one model.", "method": "XPS binding energies by ΔSCF in VASP 6.6.1, with plane waves to 420 eV and PAW potentials, in the screened hybrid HSE06, the meta-GGA r²SCAN and the GGA PBEsol, each self-consistent. A binding energy is the total energy with one core electron taken from one atom, less the ground state's, with the atoms held. The valence electrons relax about the hole. The hole is spherical and has no spin, and the other core electrons are frozen, so there are no multiplets, spin–orbit splittings, satellites or widths. The structures were relaxed beforehand in our DFT code's HSE06. The runs have the one k-point (¼, ¼, ¼). The electron leaves the cell, and the hole's periodic images are removed by this study's own solution of Komsa and Pasquarello's model, with the layers' calculated optical permittivities. That leaves a lone hole at its nearest interface, with the thick layer on each side going on for ever, and with any layer of under 8.5 Å between them as it is. No layer has free carriers. The defect has the lowest form that a search found near its site, from starts that were built by rule or proposed by learned potentials. It's named as it was built, and its bonds show what it became. Only a few of the added and near atoms have a hole. Most near ones were picked for a bond to an added atom or for the largest change of their potential in our DFT code, so they aren't typical. Each charge has the spin that a search for lower electronic states found in our DFT code, and keeps it with the hole. Of the charges that stayed at the defect, those given are up to three that HSE06 has lowest as the Fermi level crosses the gap of Si, with the one at its top, and the neutral one of a bare O vacancy. None under −4 was tried, and those over +4 only for some impurities and added protons. The defect's own images are removed by that model too, with static permittivities, and its cell is lined up with the clean stack at the far atoms. The PAW files are F, H, Hf_sv_GW, N, O and Si_GW. VASP's warning from BRMIX comes once, as a charged cell's run starts from neutral atoms' densities, and is harmless there. Where mixing didn't settle, a run went on by direct minimisation, and any error from FEXCP is that first try's.", "known_errors": "Against measurements, this study's HSE06 values (r²SCAN's at metals) were off on average by 0.32 eV (28.4%) in 55 shifts of atoms at interfaces or defects (with the right sign in 50 of the 51 of 0.3 eV or more), 0.33 eV (12.1%) in 16 shifts between layers (with the right sign in 16 of the 16 of 0.3 eV or more) and 0.42 eV (42% of a typical shift of 1 eV) in 38 lines counted from another element's or from a metal's Fermi level. Our marks are 25% with nine right signs in ten for each of the first two groups, and 0.5 eV for the third. By those, the first misses. Without GeO₂'s values, whose miss led us to change Ge's PAW file, the first group was 0.29 eV (26.6%) off, and the first misses. 49 more measured values have no calculated one. A measured peak's assignment to a bonding is itself often inferred, and some were measured on another shell, as Ga's and Ge's 3d. Of the shifts in the first two groups, Si's 36 were 0.20 eV (10.8%) off; O's 12 were 0.50 eV (32.1%) off. As a test of the frozen core, HSE06's shifts between gas molecules were set against all-electron ΔSCF in PySCF: F 1s was, on average over 9 shifts, 0.05 eV (3%) off, mostly too large; Si 2p was, on average over 5 shifts, 0.26 eV (12%) too large; O 1s was, on average over 15 shifts, 0.02 eV (1%) off. In r²SCAN, a cell of twice the area moved six shifts in three clean stacks by up to 0.04 eV (4% of a shift of 1 eV), and a 4 × 4 mesh of k-points by up to 0.01. A shift between two layers includes this model's interface dipole. Its error can only be judged from the band offsets, which have the functional's own error too. Over this study's defects the size checks average 0.02, 0.03 and 0.07 eV at charges 0, ±1 and ±2 (about 9, 3 and 6% of the initial-state changes), though far-reaching forms have none. At ±3 and ±4, where few have one, the correction for the defect's images averages 0.4 eV (25%). No higher charge has one, so those are the least sure. ", "notes": ["A hole and its periodic images can pull an empty level under the filled ones, and the lowest state then has electrons in that level, which sudden photoemission need not put there. Where that happened or was likely, or the run didn't settle, the value is instead that of the state which direct minimisation reaches from the ground state's orbitals, with no empty bands, of which VASP warns. That is so in PBEsol for O140 in the clean stack, O263 in the clean stack and O231 in the clean stack."], "conventions": "A shift is positive where the binding energy is higher, and counts from a layer's mean line in the clean stack: Si 2p from that of the Si and O 1s from that of the amorphous SiO₂ between interfaces 1 and 2. A mean line is that of the layer's regular inner atoms, with their mean initial state and the mean screening of up to three of them. A shift's initial-state part is that of the core's Kohn–Sham level in the ground state, and its final-state part is the rest, which comes from how the hole is screened. Each binding energy is calculated as a difference from the same line in a gas, and put on an absolute scale by the measured F 1s at 694.23 eV in HF (as given in Huang, J. Chem. Theory Comput., 20, 7990, 2024), Si 2p at 107.3 eV in SiH₄ (as given in Ozaki, arXiv:1607.05544, 2016) and O 1s at 539.9 eV in H₂O (as given in Huang, J. Chem. Theory Comput., 20, 7990, 2024). A shift uses no measured value. The valence edge of Si is its bulk's, at the layer's middle in the clean stack, in each functional's own bands, and a crystal's includes spin–orbit coupling. Its distance from this cell's last filled level is our DFT code's, with r²SCAN's for PBEsol. A measurement from the Fermi level is higher by that level's height over the edge. An IAO charge is an atom's charge in our DFT code's intrinsic atomic orbitals, in HSE06, without the hole. Atoms keep their numbers in the clean stack. A depth counts from the plane that divides two layers, which an interface's own atoms can lie on either side of. Interface 1 is the upper (001) face of Si under SiO₂. Interface 2 is the first interface of SiO₂ with HfO₂. Interface 3 is the second interface of SiO₂ with HfO₂. Interface 4 is the lower (001) face of Si under SiO₂. Added atoms follow the last. A change is an atom's binding energy with the defect, less its own in the clean stack. Places in Å count from the defect's centre, with z across the layers.", "mean_lines_of_the_clean_stack": [{"line": "Si 2p", "layer": "Si", "inner_atoms": 61, "of_which_a_hole_counts_in_the_mean": 1, "shift_eV": "the zero", "Si 2p binding energy from the valence edge of Si, eV": {"HSE06": 99.12, "r²SCAN": 99.26, "PBEsol": 99.57}, "standard_deviation_of_their_initial_state_shifts_in_PBEsol_eV": 0.08, "slope_of_the_layer's_initial_state_shifts_along_z_in_PBEsol_eV_per_nm": -0.06, "part of the line that is screening by the other layers, in the continuum model, eV": 0.03}, {"line": "Si 2p", "layer": "amorphous SiO₂ between interfaces 1 and 2", "inner_atoms": 7, "of_which_a_hole_counts_in_the_mean": 3, "shift_eV": {"HSE06": 3.66, "r²SCAN": 3.75, "PBEsol": 3.36}, "Si 2p binding energy from the valence edge of Si, eV": {"HSE06": 102.78, "r²SCAN": 103.01, "PBEsol": 102.93}, "standard_deviation_of_their_initial_state_shifts_in_PBEsol_eV": 0.27, "slope_of_the_layer's_initial_state_shifts_along_z_in_PBEsol_eV_per_nm": -0.08, "part of the line that is screening by the other layers, in the continuum model, eV": -0.56}, {"line": "O 1s", "layer": "amorphous SiO₂ between interfaces 1 and 2", "inner_atoms": 15, "of_which_a_hole_counts_in_the_mean": 3, "shift_eV": "the zero", "O 1s binding energy from the valence edge of Si, eV": {"HSE06": 531.75, "r²SCAN": 532.05, "PBEsol": 532.21}, "standard_deviation_of_their_initial_state_shifts_in_PBEsol_eV": 0.22, "slope_of_the_layer's_initial_state_shifts_along_z_in_PBEsol_eV_per_nm": -0.08, "part of the line that is screening by the other layers, in the continuum model, eV": -0.54}, {"line": "O 1s", "layer": "amorphous HfO₂", "inner_atoms": 31, "of_which_a_hole_counts_in_the_mean": 3, "shift_eV": {"HSE06": -1.16, "r²SCAN": -1.21, "PBEsol": -1.13}, "O 1s binding energy from the valence edge of Si, eV": {"HSE06": 530.59, "r²SCAN": 530.84, "PBEsol": 531.08}, "standard_deviation_of_their_initial_state_shifts_in_PBEsol_eV": 0.3, "slope_of_the_layer's_initial_state_shifts_along_z_in_PBEsol_eV_per_nm": 0.18, "part of the line that is screening by the other layers, in the continuum model, eV": 0.01}, {"line": "Si 2p", "layer": "amorphous SiO₂ between interfaces 3 and 4", "inner_atoms": 9, "of_which_a_hole_counts_in_the_mean": 3, "shift_eV": {"HSE06": 3.77, "r²SCAN": 3.86, "PBEsol": 3.47}, "Si 2p binding energy from the valence edge of Si, eV": {"HSE06": 102.89, "r²SCAN": 103.12, "PBEsol": 103.05}, "standard_deviation_of_their_initial_state_shifts_in_PBEsol_eV": 0.35, "slope_of_the_layer's_initial_state_shifts_along_z_in_PBEsol_eV_per_nm": 0.25, "part of the line that is screening by the other layers, in the continuum model, eV": -0.54}, {"line": "O 1s", "layer": "amorphous SiO₂ between interfaces 3 and 4", "inner_atoms": 15, "of_which_a_hole_counts_in_the_mean": 3, "shift_eV": {"HSE06": 0.31, "r²SCAN": 0.31, "PBEsol": 0.29}, "O 1s binding energy from the valence edge of Si, eV": {"HSE06": 532.06, "r²SCAN": 532.36, "PBEsol": 532.5}, "standard_deviation_of_their_initial_state_shifts_in_PBEsol_eV": 0.26, "slope_of_the_layer's_initial_state_shifts_along_z_in_PBEsol_eV_per_nm": 0.25, "part of the line that is screening by the other layers, in the continuum model, eV": -0.55}], "the_same_atoms_in_the_clean_stack": [{"atom": "Si90", "place": "0.4 Å into the Si from interface 1", "bonds_angstrom": {"H101": 1.479, "O97": 1.657, "Si81": 2.352, "Si82": 2.357}, "iao_charge": 0.7, "Si 2p shift, eV": {"HSE06": 1.06, "r²SCAN": 1.11, "PBEsol": 0.96}, "parts_of_PBEsol's_shift_eV": {"initial_state": 0.36, "final_state": 0.6}}, {"atom": "O97", "place": "0.1 Å into the amorphous SiO₂ from interface 1", "bonds_angstrom": {"Si89": 1.642, "Si90": 1.657}, "bond_angles_degrees": [142], "iao_charge": -0.89, "O 1s shift, eV": {"HSE06": -0.86, "r²SCAN": -0.83, "PBEsol": -0.82}, "parts_of_PBEsol's_shift_eV": {"initial_state": 0.08, "final_state": -0.9}}], "with_the_defect": [{"charge": "0", "net_spin_moment_mu_B": 0, "Fermi levels at which our DFT code's HSE06 has it lowest of the charges that stayed at the defect, in eV over the valence edge of Si where that layer comes nearest, in a gap of 1.13 eV": [0.0, 1.13], "place": "0.2 Å into the amorphous SiO₂ from interface 1", "new_bonds_angstrom": {"Si90–F292": 1.59}, "atoms_with_a_hole": [{"atom": "F292", "which": "added", "place": "0.8 Å into the amorphous SiO₂ from interface 1", "bonds_angstrom": {"Si90": 1.59}, "iao_charge": -0.53, "F 1s binding energy from the valence edge of Si, eV": {"HSE06": 685.13, "r²SCAN": 685.49, "PBEsol": 685.57}}, {"atom": "Si90", "which": "bonded to the added F", "place": "0.5 Å into the Si from interface 1", "bonds_angstrom": {"F292": 1.59, "O97": 1.642, "Si81": 2.341, "Si82": 2.344}, "iao_charge": 1.15, "Si 2p shift, eV": {"HSE06": 1.94, "r²SCAN": 1.97, "PBEsol": 1.75}, "parts_of_PBEsol's_shift_eV": {"initial_state": 1.0, "final_state": 0.75}, "change_eV": {"HSE06": 0.87, "r²SCAN": 0.86, "PBEsol": 0.79}, "parts_of_PBEsol's_change_eV": {"initial_state": 0.64, "final_state": 0.15}}, {"atom": "O97", "which": "2.0 Å from the defect's centre", "place": "at interface 1", "bonds_angstrom": {"Si90": 1.642, "Si89": 1.649}, "bond_angles_degrees": [142], "iao_charge": -0.89, "O 1s shift, eV": {"HSE06": -0.68, "r²SCAN": -0.66, "PBEsol": -0.66}, "parts_of_PBEsol's_shift_eV": {"initial_state": 0.22, "final_state": -0.88}, "change_eV": {"HSE06": 0.18, "r²SCAN": 0.18, "PBEsol": 0.16}, "parts_of_PBEsol's_change_eV": {"initial_state": 0.14, "final_state": 0.02}}], "near_atoms_angstrom": {"F292": [0.39, 0.26, 0.64], "Si90": [-0.39, -0.26, -0.64], "O97": [-1.5, -1.34, -0.11], "Si82": [1.2, -1.23, -2.07], "Si81": [-1.45, 1.5, -1.76], "O209": [-1.38, 1.09, 2.97], "O132": [1.44, 0.9, 3.08], "Si89": [-2.59, -2.46, -0.65], "O104": [3.16, -2.07, 0.3], "Si93": [2.4, -2.81, -0.9], "O195": [-0.51, 3.2, 2.0], "Si91": [-3.09, 2.51, -0.34], "Si212": [0.01, 1.15, 3.83], "Si267": [-1.92, 2.61, 2.57], "Si76": [0.04, 2.87, -3.04], "Si73": [-2.76, 0.16, -3.26], "Si74": [-0.08, -2.6, -3.44], "O139": [3.27, -1.06, 2.61], "Si138": [2.85, 0.23, 3.48]}, "PBEsol's initial-state changes of the near atoms' lines, with no hole, eV": {"Si90 2p": 0.64, "O97 1s": 0.14, "Si82 2p": 0.0, "Si81 2p": 0.0, "O209 1s": -0.05, "O132 1s": -0.14, "Si89 2p": 0.08, "O104 1s": 0.01, "Si93 2p": 0.05, "O195 1s": -0.03, "Si91 2p": 0.05, "Si212 2p": -0.03, "Si267 2p": -0.01, "Si76 2p": 0.02, "Si73 2p": 0.03, "Si74 2p": 0.03, "O139 1s": -0.01, "Si138 2p": -0.04}}], "agreement_of_the_functionals_on_the_changes": {"margin": 0.1, "all methods": {"on_each_atom's_sign": {"agree": 2, "disagree": 0}, "on_each_pair's_order": {"agree": 1, "disagree": 0}}, "r²SCAN against HSE06": {"on_each_atom's_sign": {"agree": 2, "disagree": 0}, "on_each_pair's_order": {"agree": 1, "disagree": 0}, "mean_difference": -0.005, "mean_absolute_difference_as_percent_of_the_mean_size": 1.0, "mean_absolute_difference_in_changes_between_atoms_as_percent_of_their_mean_size": 1.4}, "PBEsol against HSE06": {"on_each_atom's_sign": {"agree": 2, "disagree": 0}, "on_each_pair's_order": {"agree": 1, "disagree": 0}, "mean_difference": -0.05, "mean_absolute_difference_as_percent_of_the_mean_size": 9.5, "mean_absolute_difference_in_changes_between_atoms_as_percent_of_their_mean_size": 8.7}}, "median minutes for one hole on 32 CPUs, with each functional starting from the last one's orbitals": {"PBEsol": 8.4, "r²SCAN": 11.4, "HSE06": 60.4}, "run_times": ["single points of the ground state in VASP, in PBEsol, then r²SCAN, then HSE06, 2 runs (291 atoms): 6,218 to 6,406 s each on 32 vCPUs (AMD EPYC).", "single points with a core hole in VASP, in PBEsol, then r²SCAN, then HSE06, 21 runs (291 atoms): 2,937 to 7,104 s each on 32 vCPUs (AMD EPYC, Intel Xeon).", "single points with a core hole and no empty bands in VASP, from PBEsol's ground state, in PBEsol, 3 runs (291 atoms): 565 to 621 s each on 32 vCPUs (Intel Xeon)."]}